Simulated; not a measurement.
{"formula": "Sr3ZnNb2O9", "space_group": "P-3m1", "property": "band gap under pressure", "method": {"name": "r²SCAN, from cells of slightly less and more volume with the shape and atoms relaxed, at 0 K", "program": "dft", "known_error": "In our tests of r²SCAN on nine mostly stiff crystals without moments, the gap's dE/d ln V was on average 1.0 eV from the measured one and its dE/dP 7 meV per GPa, though a soft crystal's error per GPa can be many times that."}, "notes": ["The remaining notes are on the crystal's structure and ground state.", "In a wide-gap oxide of Ti, V, Nb, Ta, Mo or W, the gap in r²SCAN is typically 0 to 15% below the measured edge of absorption, by our tests."], "caution": "Some of these results are doubtful; see the notes after them.", "structure": {"cell": {"a": 5.671, "c": 6.971}, "sites": [["Sr", "1a", 0, 0, 0], ["Sr", "2d", "1/3", "2/3", 0.3349], ["Zn", "1b", 0, 0, 0.5], ["Nb", "2d", "1/3", "2/3", 0.8208], ["O", "3e", 0.5, 0, 0], ["O", "6i", 0.1697, 0.8303, 0.6733]], "relaxed_in": "r²SCAN", "starting_structure": "a calculated one from the Materials Project"}, "values": {"gap_slope_with_pressure_meV_per_GPa": null, "gap_slope_with_log_volume_eV": null, "least_direct_gap_slope_with_log_volume_eV": null, "hydrostatic_bulk_modulus_GPa": 157}, "ground_state": {"method": "r²SCAN", "program": "dft", "energy_above_hull_meV_per_atom": 0, "band_gap_eV": 3.27, "magnetic_order": "none"}, "notes_on_the_results": {"notes": ["With 2% less and more volume (steps of 0.02 in ln V), and the shape and atoms relaxed, the pressure changes by +3.29 and −3.00 GPa, which is a bulk modulus of 157 GPa. Each 1% of volume changes a by 0.34% and c by 0.33%.", "The r²SCAN gap changes by −70 meV when squeezed and by +42 meV when stretched. Those make no single slope. The squeezed side alone gives a dE/d ln V of 3.50 eV and the stretched side 2.10, and neither counts as a result.", "The least direct gap changes by −39 meV when squeezed and by 0 meV when stretched. Those make no single slope. The squeezed side alone gives a dE/d ln V of 1.94 eV and the stretched side 0.00, and neither counts as a result."]}, "run_times": {"this_property": ["r²SCAN relaxation in a fixed cell, 5 runs (15 atoms, 243 k-points): from 8 s (1 step) to 20 s (6 steps) on 16 vCPUs (AMD EPYC), summing to 65 s.", "r²SCAN single point with band energies, 3 runs (15 atoms, 4×4×4 k-mesh): from 14 s (bands at 38 k-points) to 17 s (bands at 53 k-points) on 4 vCPUs (AMD EPYC), summing to 47 s.", "Together these used 20 vCPU-minutes."]}}